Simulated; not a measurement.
{"formula": "La2Au3Zn4In", "space_group": "P-4m2", "property": "electric field gradients and quadrupole couplings", "method": {"name": "r²SCAN", "program": "dft", "known_error": "These runs use's own PAW data, which differ from the ground state's."}, "notes": ["The gradients are for atoms at rest. Vzz is the tensor's principal value of largest size. A coupling is the size of eQVzz/h, for the isotope's tabulated quadrupole moment Q (Stone, IAEA, INDC(NDS)-0833, 2021). A site's number counts its element's sites in the structure's order.", "Spin–orbit coupling is left out, which can move the gradients at and beside Au and In. In our tests it moved some heavy elements' by next to nothing, and Bi's in Bi₂Se₃ by over half."], "caution": "Some of these results are doubtful; see the notes after them.", "values": {"sites": {"La": {"Vzz_1e21_V_per_m2": 6.56, "asymmetry": 0.07, "isotope": "139La", "quadrupole_coupling_size_MHz": 32.7, "highest_NQR_line_MHz": 7.0}, "Au1": {"Vzz_1e21_V_per_m2": -8.6, "asymmetry": 0.0, "Vzz_axis": "along c", "isotope": "197Au", "quadrupole_coupling_size_MHz": 114, "highest_NQR_line_MHz": 56.9}, "Au2": {"Vzz_1e21_V_per_m2": -6.68, "asymmetry": 0.36, "Vzz_axis": "along c (towards a neighbouring Zn)", "isotope": "197Au", "quadrupole_coupling_size_MHz": 88.4, "highest_NQR_line_MHz": 45.1}, "Zn1": {"Vzz_1e21_V_per_m2": -1.9, "asymmetry": 0.0, "isotope": "67Zn", "quadrupole_coupling_size_MHz": 5.61, "highest_NQR_line_MHz": 1.68}, "Zn2": {"Vzz_1e21_V_per_m2": -1.35, "asymmetry": 0.0, "isotope": "67Zn", "quadrupole_coupling_size_MHz": 3.98, "highest_NQR_line_MHz": 1.19}, "Zn3": {"Vzz_1e21_V_per_m2": -1.63, "asymmetry": 0.24, "isotope": "67Zn", "quadrupole_coupling_size_MHz": 4.82, "highest_NQR_line_MHz": 1.43}, "In": {"Vzz_1e21_V_per_m2": -11.2, "asymmetry": 0.0, "isotope": "115In", "quadrupole_coupling_size_MHz": 209, "highest_NQR_line_MHz": 34.8}}}, "structure": {"cell": {"a": 4.352, "c": 11.136}, "sites": [["La", "2g", 0, 0.5, 0.2579], ["Au", "1a", 0, 0, 0], ["Au", "2g", 0, 0.5, 0.6307], ["Zn", "1c", 0.5, 0.5, 0.5], ["Zn", "1d", 0, 0, 0.5], ["Zn", "2g", 0, 0.5, 0.8595], ["In", "1b", 0.5, 0.5, 0]], "relaxed_in": "r²SCAN", "starting_structure": "a calculated one from the Alexandria database"}, "ground_state": {"method": "r²SCAN", "program": "dft", "energy_above_hull_meV_per_atom": 15, "magnetic_order": "none"}, "notes_on_the_results": {"notes": ["By Löwdin's projections in the DFT code, Au1's d orbitals hold 9.69 electrons, and dxy + dx²−y² − (dxz + dyz)/2 − dz² is 0.00, with z along the axis of Vzz; Au2's d orbitals hold 9.69 electrons, and dxy + dx²−y² − (dxz + dyz)/2 − dz² is −0.01, with z along the axis of Vzz. These counts move charge from anions to cations, so they compare only between sites with like neighbours, and to about 0.03 electron. A positive imbalance makes Vzz more positive, but uneven p orbitals, which aren't counted, often outweigh it.", "The gradient at Au1 and Au2 is less sure than the known error says. Those of linear gold(I) were 11 to 38% too small, and those of square-planar gold(III) up to 1.9 mm/s off, most of all where the measured one is near zero.", "At La, Zn1, Zn2, Zn3 and In, a coarser mesh of k-points may change the gradient by up to a quarter, or by 0.04 × 10²¹ V/m² where it is small."]}, "run_times": {"this_property": ["r²SCAN single point with electric field gradients (10 atoms, 1,960 k-points): 4.1 min on 4 vCPUs (Intel Xeon).", "r²SCAN single point with electric field gradients on a coarser k-mesh as a check (10 atoms, 968 k-points): 2.4 min on 4 vCPUs (Intel Xeon).", "r²SCAN single point (10 atoms, 384 k-points): 29 s on 4 vCPUs (AMD EPYC).", "Together these used 28 vCPU-minutes."]}}